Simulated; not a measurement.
{"formula": "SiP2O7", "space_group": "P2_1/c", "property": "phonon spectrum", "method": {"name": "harmonic phonons by finite displacements in r²SCAN", "program": "The DFT code for the forces and phonopy 4.13 for the interpolation, with our own scripts for the force constants and sums", "known_error": "In our tests of r²SCAN on insulators without moments, the highest optical frequency at Γ, without any longitudinal shift, was typically 1.3% from the measured one (91 crystals) and the entropy at 298 K 1.2% (62), with nine in ten within about 6 and 4%, but one soft polar mode was 30% too low."}, "notes": ["The force constants are from frozen waves at 12 distinct wavevectors, on a superlattice that is at least 15 Å across.", "The LO–TO splitting is from Born charges and ε∞ found by perturbation theory with r²SCAN.", "The optical frequencies at Γ are without the shift of the longitudinal modes.", "The sums over the modes are given whether or not the crystal survives to each temperature, and leave out anharmonicity and thermal expansion.", "An instability between the calculated wavevectors could be missed, as could a weak one to a uniform strain.", "The Debye temperature is that of a Debye spectrum with the same mean frequency, and can lie far from the usual one, which rests on the sound waves.", "The dispersion's lines are in the reciprocal axes of the conventional cell, and run from Γ up to the wave that doubles the primitive cell. A point with * is interpolated, which is least sure for the lowest branches, and can make a real mode imaginary. At ζ = 0 the longitudinal modes have their shift for that direction. Only the lowest and the highest modes are listed, and … stands for the rest.", "Wavevectors q are in the reciprocal axes of the conventional cell.", "The remaining notes are on the crystal's structure and ground state.", "The gap in r²SCAN is typically 20 to 30% too narrow, by our tests."], "values": {"has_imaginary_modes": false, "highest_frequency_cm-1": 1331, "optical_frequencies_at_gamma_cm-1": [93, 105, 117, 134, 142, 146, 157, 172, 178, 182, 189, 202, 203, 215, 226, 229, 239, 242, 250, 256, 263, 271, 277, 298, 306, 309, 318, 322, 336, 338, 338, 352, 363, 370, 374, 378, 386, 392, 394, 394, 396, 415, 427, 428, 432, 435, 437, 442, 443, 446, 466, 469, 471, 472, 473, 475, 482, 493, 493, 507, 511, 517, 517, 531, 538, 552, 569, 571, 573, 596, 607, 608, 608, 620, 622, 638, 654, 664, 669, 673, 699, 705, 708, 722, 729, 752, 765, 784, 789, 1000, 1006, 1018, 1029, 1090, 1092, 1095, 1101, 1106, 1111, 1118, 1120, 1122, 1131, 1133, 1134, 1145, 1158, 1161, 1163, 1170, 1180, 1197, 1209, 1212, 1284, 1302, 1304], "highest_longitudinal_frequency_at_gamma_cm-1": 1331, "frequencies_at_zone_boundary_cm-1": {"q = (0, 1/2, 0)": [64, 64, 78, 78, 91, 91, 124, 124, 148, 148, 170, 170, 187, 187, 208, 208, 217, 217, 242, 242, 248, 248, 269, 269, 273, 273, 291, 291, 307, 307, 332, 332, 343, 343, 365, 365, 374, 374, 375, 375, 393, 393, 404, 404, 412, 412, 424, 424, 435, 435, 450, 450, 462, 462, 467, 467, 473, 473, 486, 486, 497, 497, 515, 515, 522, 522, 544, 544, 560, 560, 578, 578, 604, 604, 612, 612, 633, 633, 648, 648, 678, 678, 689, 689, 707, 707, 727, 727, 762, 762, 787, 787, 1006, 1006, 1045, 1045, 1093, 1093, 1099, 1099, 1108, 1108, 1116, 1116, 1131, 1131, 1137, 1137, 1151, 1151, 1167, 1167, 1175, 1175, 1211, 1211, 1280, 1280, 1309, 1309], "q = (0, 0, 1/2)": [85, 85, 107, 107, 124, 124, 132, 132, 153, 153, 162, 162, 190, 190, 192, 192, 206, 206, 227, 227, 249, 249, 268, 268, 280, 280, 298, 298, 299, 299, 331, 331, 340, 340, 361, 361, 378, 378, 383, 383, 386, 386, 400, 400, 407, 407, 432, 432, 438, 438, 449, 449, 462, 462, 466, 466, 472, 472, 483, 483, 498, 498, 509, 509, 517, 517, 541, 541, 557, 557, 589, 589, 611, 611, 627, 627, 640, 640, 649, 649, 664, 664, 676, 676, 700, 700, 716, 716, 780, 780, 788, 788, 986, 986, 1047, 1047, 1090, 1090, 1100, 1100, 1106, 1106, 1119, 1119, 1126, 1126, 1138, 1138, 1157, 1157, 1166, 1166, 1187, 1187, 1209, 1209, 1278, 1278, 1308, 1308], "q = (0, 1/2, 1/2)": [91, 91, 106, 106, 112, 112, 141, 141, 157, 157, 159, 159, 176, 176, 197, 197, 220, 220, 227, 227, 249, 249, 257, 257, 279, 279, 280, 280, 324, 324, 326, 326, 346, 346, 356, 356, 372, 372, 381, 381, 387, 387, 406, 406, 418, 418, 423, 423, 445, 445, 446, 446, 458, 458, 463, 463, 470, 470, 488, 488, 488, 488, 512, 512, 520, 520, 543, 543, 574, 574, 585, 585, 601, 601, 622, 622, 645, 645, 652, 652, 667, 667, 673, 673, 700, 700, 714, 714, 782, 782, 788, 788, 986, 986, 1042, 1042, 1090, 1090, 1099, 1099, 1111, 1111, 1114, 1114, 1136, 1136, 1138, 1138, 1153, 1153, 1164, 1164, 1188, 1188, 1211, 1211, 1272, 1272, 1312, 1312], "q = (1/2, 0, 1/2)": [95, 95, 137, 137, 148, 148, 168, 168, 173, 173, 201, 201, 226, 226, 237, 237, 252, 252, 261, 261, 281, 281, 298, 298, 305, 305, 316, 316, 326, 326, 329, 329, 344, 344, 355, 355, 368, 368, 381, 381, 384, 384, 389, 389, 404, 404, 411, 411, 421, 421, 440, 440, 450, 450, 459, 459, 464, 464, 472, 472, 485, 485, 491, 491, 499, 499, 519, 519, 534, 534, 561, 561, 613, 613, 619, 619, 638, 638, 649, 649, 680, 680, 691, 691, 712, 712, 733, 733, 763, 763, 790, 790, 979, 979, 1001, 1001, 1093, 1093, 1103, 1103, 1115, 1115, 1120, 1120, 1135, 1135, 1145, 1145, 1161, 1161, 1170, 1170, 1187, 1187, 1196, 1196, 1302, 1302, 1319, 1319], "q = (1/2, 0, 0)": [96, 120, 128, 138, 153, 160, 169, 178, 184, 206, 208, 209, 216, 217, 224, 227, 233, 248, 250, 254, 288, 291, 296, 296, 303, 307, 309, 312, 320, 324, 332, 334, 337, 357, 358, 360, 364, 364, 376, 377, 384, 386, 389, 390, 399, 406, 411, 412, 426, 430, 434, 434, 443, 446, 447, 455, 457, 462, 466, 466, 475, 484, 492, 493, 524, 524, 530, 531, 549, 562, 583, 594, 604, 613, 614, 618, 634, 643, 649, 649, 668, 669, 673, 686, 713, 716, 718, 732, 764, 771, 787, 808, 971, 982, 992, 997, 1089, 1090, 1104, 1104, 1114, 1115, 1120, 1121, 1133, 1137, 1138, 1150, 1157, 1161, 1167, 1170, 1179, 1191, 1191, 1198, 1305, 1307, 1315, 1325], "q = (1/2, 1/2, 0)": [101, 101, 146, 146, 160, 160, 168, 168, 194, 194, 206, 206, 216, 216, 224, 224, 242, 242, 256, 256, 285, 285, 296, 296, 306, 306, 313, 313, 322, 322, 325, 325, 351, 351, 356, 356, 363, 363, 384, 384, 387, 387, 394, 394, 398, 398, 413, 413, 425, 425, 436, 436, 440, 440, 452, 452, 454, 454, 463, 463, 476, 476, 498, 498, 525, 525, 535, 535, 567, 567, 581, 581, 608, 608, 615, 615, 635, 635, 644, 644, 667, 667, 690, 690, 708, 708, 726, 726, 775, 775, 791, 791, 981, 981, 991, 991, 1097, 1097, 1100, 1100, 1108, 1108, 1122, 1122, 1136, 1136, 1146, 1146, 1161, 1161, 1167, 1167, 1186, 1186, 1193, 1193, 1309, 1309, 1317, 1317], "q = (1/2, 1/2, 1/2)": [109, 109, 136, 136, 153, 153, 154, 154, 181, 181, 204, 204, 211, 211, 236, 236, 252, 252, 258, 258, 291, 291, 293, 293, 304, 304, 325, 325, 329, 329, 339, 339, 340, 340, 358, 358, 358, 358, 371, 371, 380, 380, 393, 393, 398, 398, 413, 413, 425, 425, 436, 436, 448, 448, 459, 459, 463, 463, 481, 481, 485, 485, 494, 494, 495, 495, 515, 515, 541, 541, 557, 557, 618, 618, 624, 624, 626, 626, 647, 647, 685, 685, 690, 690, 710, 710, 731, 731, 778, 778, 778, 778, 988, 988, 991, 991, 1097, 1097, 1102, 1102, 1111, 1111, 1123, 1123, 1133, 1133, 1145, 1145, 1164, 1164, 1170, 1170, 1189, 1189, 1192, 1192, 1307, 1307, 1314, 1314]}, "dispersion_cm-1": {"(ζ, 0, 0)": {"ζ = 0": [0, 0, 0, 93, 105, 117, 134, 142, 146, 157, 172, 178, 182, 189, 202, 203, 215, "…", 1212, 1284, 1293, 1302, 1322], "ζ = 1/4*": [95, 99, 102, 113, 132, 133, 156, 165, 168, 183, 195, 199, 200, 207, 212, "…", 1195, 1293, 1303, 1315, 1316], "ζ = 1/2": [96, 120, 128, 138, 153, 160, 169, 178, 184, 206, 208, 209, 216, 217, 224, "…", 1198, 1305, 1307, 1315, 1325]}, "(0, ζ, 0)": {"ζ = 0": [0, 0, 0, 93, 105, 117, 135, 142, 146, 157, 172, 178, 182, 189, 202, 203, 215, "…", 1212, 1277, 1284, 1304, 1313], "ζ = 1/4*": [33, 41, 45, 95, 99, 111, 119, 141, 145, 160, 161, 177, 182, 191, 202, "…", 1212, 1278, 1283, 1306, 1312], "ζ = 1/2": [64, 64, 78, 78, 91, 91, 124, 124, 148, 148, 170, 170, 187, 187, 208, 208, 217, 217, 242, 242, 248, 248, 269, 269, 273, 273, 291, 291, 307, 307, "…", 1167, 1167, 1175, 1175, 1211, 1211, 1280, 1280, 1309, 1309]}, "(0, 0, ζ)": {"ζ = 0": [0, 0, 0, 93, 105, 117, 134, 142, 146, 157, 172, 178, 182, 189, 202, 203, 215, "…", 1212, 1277, 1284, 1302, 1309], "ζ = 1/4*": [51, 58, 86, 90, 109, 126, 126, 140, 142, 165, 169, 172, 184, 186, 191, 203, "…", 1212, 1277, 1281, 1304, 1309], "ζ = 1/2": [85, 85, 107, 107, 124, 124, 132, 132, 153, 153, 162, 162, 190, 190, 192, 192, 206, 206, 227, 227, 249, 249, 268, 268, 280, 280, 298, 298, 299, 299, "…", 1166, 1166, 1187, 1187, 1209, 1209, 1278, 1278, 1308, 1308]}}, "density_of_states": {"bin_width_cm-1": 100, "percent_of_modes": [2, 9, 12, 13, 16, 9, 9, 6, 0, 2, 3, 14, 2, 2]}, "mean_frequency_cm-1": 590, "mean_frequency_by_element_cm-1": {"Si": 503, "P": 674, "O": 578}, "debye_temperature_of_the_mean_frequency_K": 1131, "widest_gap_cm-1": 163, "branch_groups": [{"branches": 88, "range_cm-1": [0, 733], "kinetic_energy_percent": {"O": 70, "P": 17, "Si": 13}}, {"branches": 4, "range_cm-1": [752, 808], "kinetic_energy_percent": {"P": 52, "O": 39}}, {"branches": 4, "range_cm-1": [971, 1056], "kinetic_energy_percent": {"O": 76, "P": 23}}, {"branches": 20, "range_cm-1": [1089, 1212], "kinetic_energy_percent": {"O": 73, "P": 26}}, {"branches": 4, "range_cm-1": [1265, 1331], "kinetic_energy_percent": {"O": 67, "P": 33}}], "zero_point_energy_meV_per_atom": 109.7, "vibrational_free_energy_meV_per_atom": {"50 K": 110, "100 K": 109, "200 K": 105, "298 K": 96, "600 K": 40, "1000 K": -83}, "vibrational_entropy_J_per_K_mol_atoms": {"50 K": 0.3, "100 K": 1.9, "200 K": 6.5, "298 K": 11.3, "600 K": 23.7, "1000 K": 34.9}, "isochoric_heat_capacity_J_per_K_mol_atoms": {"50 K": 1.0, "100 K": 3.9, "200 K": 10.0, "298 K": 14.3, "600 K": 20.6, "1000 K": 23.1}, "isochoric_specific_heat_at_298_K_J_per_g_K": 0.705, "mean_on_site_force_constant_N_per_m": {"Si": 484, "P": 1080, "O": 433}, "rms_displacement_along_one_axis_at_298_K_Å": {"Si": 0.058, "P": 0.055, "O": 0.078}, "rms_displacement_along_one_axis_at_0_K_Å": {"Si": 0.04, "P": 0.036, "O": 0.053}, "rms_displacement_by_axis_at_298_K_Å": {"Si": {"a": 0.056, "b": 0.059, "c": 0.059}, "P": {"a": 0.056, "b": 0.055, "c": 0.054}, "O": {"a": 0.078, "b": 0.078, "c": 0.079}}}, "measured": ["Measured on SiP2O7 (cubic, Pa-3): highest zone-centre phonon 1234 cm⁻¹ (polycrystal, Ag mode, Raman spectroscopy)."], "structure": {"cell": {"a": 4.729, "b": 12.032, "c": 9.079, "beta": 122.56}, "sites": [["Si", "4e", 0.068, 0.1494, 0.3467], ["P", "4e", 0.3308, 0.6974, 0.5525], ["P", "4e", 0.505, 0.5182, 0.804], ["O", "4e", 0.046, 0.7372, 0.5696], ["O", "4e", 0.1802, 0.0361, 0.262], ["O", "4e", 0.2187, 0.5646, 0.1421], ["O", "4e", 0.2436, 0.6874, 0.3672], ["O", "4e", 0.3515, 0.2363, 0.3358], ["O", "4e", 0.3877, 0.1108, 0.5631], ["O", "4e", 0.417, 0.5731, 0.6256]], "relaxed_in": "r²SCAN", "starting_structure": "a measured one from the Crystallography Open Database"}, "ground_state": {"method": "r²SCAN", "program": "dft", "energy_above_hull_meV_per_atom": 0, "magnetic_order": "none"}, "notes_on_the_results": {"notes": ["The zone's boundary is listed only where a wave doubles the cell. The softest mode there has 62% of its kinetic energy on O, 26% on P and 12% on Si. O moves furthest."]}, "run_times": {"this_property": ["r²SCAN single point, 391 runs: from 10 s (40 atoms, 32 k-points) to 2.5 min (160 atoms, 2×2×2 k-mesh) on 16 vCPUs, summing to 3.6 h.", "r²SCAN DFPT permittivity and Born charges with their ground state (40 atoms, 24 k-points, further k-points of its own for the field's response): 24 s on 16 vCPUs (AMD EPYC).", "phonopy, phonon spectrum and thermal properties from given force constants (40 atoms): 14 s on 4 vCPUs (AMD EPYC).", "phonopy, phonon density of states from given force constants (40 atoms): 6 s on 4 vCPUs (AMD EPYC).", "phonopy, phonon dispersion from given force constants (40 atoms): 2 s on 4 vCPUs (AMD EPYC).", "Together these used 58 vCPU-hours."]}}